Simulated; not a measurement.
{"formula": "C8H10K4O13", "space_group": "C2", "property": "surface energy and band edges", "of": {"face": "(1 1 0)", "terminations": ["H, with 2 O (out of HO2) at 0.18 Å, H (out of CHO) at 0.40 Å, 2 C (out of KC2O) at 1.03 Å, 2 C at 1.24 Å, H at 1.57 Å, 2 O (out of HO2) at 1.97 Å and K at 2.20 Å beneath it as cut", "H (out of HO2), with O at 0.27 Å, KO (out of KC2O) at 0.92 Å, CO at 1.49 Å, CO (out of CHO) at 1.65 Å, H (out of HO2) at 1.77 Å and C2O at 2.32 Å beneath it as cut"]}, "method": {"name": "r²SCAN+rVV10 on a slab", "program": "dft"}, "notes": ["The cut isn't flat, but goes round some atoms.", "The cut breaks 11.0 K–O (2.69 to 2.93 Å) bonds per nm², besides 4.9 H···O (1.75 to 1.89 Å) hydrogen bonds, for the two new faces together.", "The slab's two sides differ, so its energy and stress are their means, and any pair of numbers is in the order of the terminations.", "The slab is bare and stoichiometric. A learned potential (PET-OMat) chose its cut.", "The remaining notes are on the crystal's structure and ground state.", "The gap in r²SCAN+rVV10 is typically 20 to 30% too narrow, by our tests."], "caution": "Some of these results are doubtful; see the notes after them.", "values": {"mean_surface_energy_J_per_m2": null, "ionisation_energy_eV": null, "electron_affinity_eV": null}, "structure": {"cell": {"a": 15.364, "b": 4.975, "c": 12.489, "beta": 127.84}, "sites": [["K", "4c", 0.1203, 0, 0.3873], ["K", "4c", 0.16, 0.4742, 0.1581], ["H", "4c", 0.0266, 0.9735, 0.9642], ["H", "4c", 0.0163, 0.4726, 0.599], ["H", "4c", 0.1123, 0.9523, 0.6303], ["H", "4c", 0.1424, 0.2594, 0.8114], ["H", "4c", 0.2048, 0.947, 0.0246], ["C", "4c", 0.0582, 0.5706, 0.8336], ["C", "4c", 0.0948, 0.5778, 0.669], ["C", "4c", 0.1417, 0.4799, 0.8114], ["C", "4c", 0.1687, 0.5019, 0.6299], ["O", "2a", 0, 0.0955, 0], ["O", "4c", 0.0379, 0.4811, 0.2478], ["O", "4c", 0.0762, 0.8583, 0.6625], ["O", "4c", 0.0896, 0.7352, 0.9283], ["O", "4c", 0.1816, 0.2556, 0.6205], ["O", "4c", 0.2108, 0.6902, 0.6089], ["O", "4c", 0.2485, 0.5857, 0.9072]], "relaxed_in": "r²SCAN+rVV10", "starting_structure": "a measured one from the Crystallography Open Database", "slab": {"atoms": 175, "thickness_A": 23.0, "surface_cell": {"a": 8.07, "b": 10.17, "gamma": 94.4}}}, "ground_state": {"method": "r²SCAN+rVV10", "program": "dft", "energy_above_hull_meV_per_atom": 124, "magnetic_order": "none"}, "notes_on_the_results": {"notes": ["As cut, the slab has an electric field inside, from a polar cut or from charge that passes between its sides, and it wasn't relaxed. Another termination of this face needn't have one. Such a field tilts a slab's levels, and makes its energy depend on its thickness. So its figures are unreliable, and none is given as a value."], "on_the_method": {"known_error": "None applies, since it gives no value."}}, "run_times": {"this_property": ["The learned potential PET-OMat, first guess at the structure, which DFT may not use (35 atoms): 13 s on 4 vCPUs (Intel Xeon).", "The learned potential PET-OMat, screening and relaxations of candidate slabs, 5 runs: from 3.9 min (at most 128 atoms, 1 face) to 18 min (at most 128 atoms, 12 faces) on 16 vCPUs, summing to 39 min.", "r²SCAN+rVV10 relaxation in a fixed cell, 4 runs (8 k-points, cell with vacuum): from 59 s (70 atoms, 9 steps) to 85 s (105 atoms, 8 steps) on 16 vCPUs (Intel Xeon), summing to 5.1 min.", "r²SCAN+rVV10 single point, 19 runs: from 6 s (35 atoms, 45 k-points) to 11 min (175 atoms, 42 k-points, cell with vacuum) on 16 vCPUs, summing to 39 min.", "r²SCAN+rVV10 single point with band energies, 4 runs: from 6 s (35 atoms, 24 k-points, bands at 1 k-point) to 2.9 min (105 atoms, 15 k-points, bands at 26 k-points, cell with vacuum) on 16 vCPUs (Intel Xeon), summing to 5.1 min.", "HSE06 single point with band energies (35 atoms, 24 k-points, bands at 2 k-points): 15 s on 16 vCPUs (AMD EPYC).", "HSE06 single point, 2 runs (70 atoms, cell with vacuum): 2.0 min (9 k-points) and 2.1 min (6 k-points) on 16 vCPUs (Intel Xeon).", "Together these used 25 vCPU-hours.", "These runs were for 5 cuts of its faces together."]}}